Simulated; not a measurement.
{"formula": "La6PdGe2", "space_group": "P-62m", "property": "relaxed structure and formation energy", "method": {"name": "r²SCAN", "program": "dft", "known_error": "On alloys and other crystals with few anions or none in our tests, it missed measured formation enthalpies by 0.05 eV per atom and volumes by 1.5% on average. Its competing phases and elements may have used any of our builds. Put on one zero, their energies agreed within 0.13 meV per atom in nine of ten, but about one magnetic run in fifty ended in another state."}, "notes": ["A learned potential took the relaxation's first steps, and DFT finished it. No distortion of lower symmetry was looked for, except any that an order of spins or orbitals brings, so the crystal may be unstable against one.", "The hull is built from a list of measured and predicted phases of these elements, in the same method. Most of those were relaxed by a learned potential and then loosely by DFT, which in a few left the potential's cell as it was.", "In our tests the cohesive energies of 22 transition metals missed by 0.4 eV per atom on average, and a compound carries its elements' errors in proportion.", "The states at the Fermi level are averaged over about 0.1 eV.", "A label such as La1 counts that element's sites, in the structure's order.", "The formation energy is relative to double hcp La, fcc Pd (ferromagnetic in r²SCAN, unlike the real metal; the moments lower that metal by about 10 meV per Pd atom) and diamond Ge.", "Our list of phases has no other structure of this formula, so none was compared."], "caution": "Some of these results are doubtful; see the notes after them.", "structure": {"cell": {"a": 8.243, "c": 4.49}, "sites": [["La", "3f", 0.4313, 0, 0], ["La", "3g", 0.7521, 0, 0.5], ["Pd", "1a", 0, 0, 0], ["Ge", "2d", "1/3", "2/3", 0.5]], "relaxed_in": "r²SCAN", "before_relaxation": {"source": "a calculated one from the Alexandria database", "space_group": "P-62m", "cell": {"a": 8.281, "c": 4.426}, "sites": [["La", "3f", 0.4266, 0, 0], ["La", "3g", 0.7483, 0, 0.5], ["Pd", "1a", 0, 0, 0], ["Ge", "2d", "1/3", "2/3", 0.5]]}}, "values": {"formation_energy_eV_per_atom": -0.661, "energy_above_hull_meV_per_atom": 47, "cohesive_energy_eV_per_atom": 4.6, "band_gap_eV": 0.0, "states_at_fermi_level_per_eV_per_atom": 0.96, "unenhanced_sommerfeld_coefficient_mJ_per_K2_per_mol_of_atoms": 2.26, "density_g_per_cm3": 6.82, "volume_Å3_per_atom": 29.36, "magnetic_order": "ferromagnetic", "kind_of_order_is_decided_in_this_method": false, "net_moment_μB_per_formula_unit": 1.89, "dimensions_of_bonding": 3, "is_polar": false, "nearest_neighbours_Å": {"La–Pd": 3.04, "La–Ge": 3.16}, "neighbours": {"La1": "4 Ge at 3.32 Å, 6 La (2 at 3.47 and 4 at 3.82 Å) and 1 Pd at 3.55 Å", "La2": "2 Pd at 3.04 Å, 2 Ge at 3.16 Å and 8 La (2 at 3.47, 2 at 3.54 and 4 at 3.82 Å)", "Pd": "9 La (6 at 3.04 and 3 at 3.55 Å)", "Ge": "9 La (3 at 3.16 and 6 at 3.32 Å)"}, "lowest_mixture_of_other_formulas": [{"formula": "La7Ge3", "space_group": "P6_3mc", "share_of_atoms": 0.37, "formation_energy_eV_per_atom": -0.696, "structure_is_from": "Alexandria"}, {"formula": "La7Pd3", "space_group": "P6_3mc", "share_of_atoms": 0.37, "formation_energy_eV_per_atom": -0.534, "structure_is_from": "the Materials Project"}, {"formula": "La4Ge3", "space_group": "I-43d", "share_of_atoms": 0.259, "formation_energy_eV_per_atom": -0.974, "structure_is_by_analogy": true}], "energy_above_that_mixture_meV_per_atom": 47}, "notes_on_the_results": {"notes": ["The relaxed crystal is itself among the listed phases, one from Alexandria.", "The magnetic order is undecided, since the lowest states are too close to rank with confidence. DFT often gives a metal weak moments that the real one lacks, so this one's may not be real."]}, "run_times": {"relaxation_and_ground_state": ["The learned potential PET-MAD, first guess at the structure, which DFT may not use (9 atoms): 17 s on 4 vCPUs (AMD EPYC).", "r²SCAN single point, 8 runs (9 atoms): from 17 s (200 k-points, light settings) to 91 s (396 k-points, spin-polarised) on 4 vCPUs (AMD EPYC), summing to 6.6 min.", "r²SCAN single point, 4 runs (18 atoms, spin-polarised, light settings): from 73 s (100 k-points) to 2.4 min (144 k-points) on 16 vCPUs (AMD EPYC), summing to 8.0 min.", "r²SCAN relaxation, 2 runs (9 atoms, 225 k-points): 14 s (5 steps) and 40 s (spin-polarised, 6 steps) on 16 vCPUs (AMD EPYC).", "r²SCAN single point with band energies (9 atoms, 396 k-points, bands at 98 k-points, spin-polarised): 50 s on 16 vCPUs (AMD EPYC).", "Together these used 3.1 vCPU-hours."]}}